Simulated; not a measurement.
{"material": "amorphous SiO₂/largely crystalline HfO₂ with an oxide layer of Eu", "family": "dipole layers between amorphous silica and largely crystalline hafnia", "design": {"dopant": "Eu", "codopant": null, "share": 50}, "added_cations_1e14_per_cm2": {"Eu": 7.26}, "method": "Learned potentials made this structure. NEP89 quenched the two films, and PET-MAD relaxed them, and then, with every mass set to 25 u, melted the middle of the stack at 5000 K, held it at 3200 K for 4.5 ps, cooled it to 1400 K in 9 ps and then to 100 K, and relaxed it. r²SCAN in VASP at 420 eV (PAW, Γ point, dipole correction) then relaxed it for up to 12 steps, towards 0.12 eV/Å. Atoms tagged 0 stayed where the potentials put them, and those tagged 2 moved as one body. A threshold shift is the vacuum step of a blank, which is the same stack with a layer of HfO₂, less this stack's. The learned potential is poor for open 4f shells, so it melted Y in place of Eu, and only the DFT relaxation tells the two apart. There Eu is trivalent, with its 4f electrons held in the core, so their levels are left out of the gap. Our DFT code has no PAW file of Eu, Gd or Yb with 4f in the core, so VASP calculated these cells. The undoped ones are our DFT code's.", "check_against_measurements": "This method missed its check: for six elements, differences between mean shifts were 0.32 V off, where 0.25 was allowed and predicting no change gives 0.44. That supports a large change's direction, and not its size. The other quantities are unchecked. No measured shift was compared for Eu.", "limits": "There is no silicon channel, gate metal or fixed charge, and the layer was put at the interface by hand. The potentials have no explicit long-range electrostatics. PET-MAD's energies favour large dipoles more than r²SCAN's do, so it probably exaggerates differences between layers. The slab's free faces can set its gap. The melt's height is fixed by an assumed volume for each oxide, which the added thickness mostly repeats.", "note": "This is one small glass. Its step scatters from glass to glass by 0.6 to 1.2 V, depending on the layer, so only the mean of many is a prediction. A state's shares are of its weight inside VASP's PAW spheres, and another division would give other shares.", "zero_of_the_shifts": "The blank only adds HfO₂ to HfO₂, which should shift nothing, yet its vacuum step lies 0.26 ± 0.05 V from that of the stack with no layer, for an unknown cause. So the zero of these shifts is unsure by about that much, and those from the blank were mostly more negative than the measured ones.", "threshold_shift_of_all_cells_V": {"mean": -0.406, "standard_error": 0.071, "cells": 128, "mean_from_the_stack_with_no_layer": -0.141}, "r2SCAN": {"vacuum_step_hafnia_less_silica_eV": -2.308, "slab_gap_eV": 4.064, "highest_filled_state_shares": {"Si": 0.0, "O": 0.93, "Hf": 0.0, "Eu": 0.07}, "lowest_empty_state_shares": {"Si": 0.0, "O": 0.14, "Hf": 0.86, "Eu": 0.0}, "threshold_shift_V": 0.286, "largest_force_left_eV_per_angstrom": 0.14, "dopants": {"Eu": {"effective_coordination_number": 5.88, "oxygen_bond_angstrom": 2.333, "share_of_its_oxygens_on_Si": 0.54, "share_of_its_oxygens_on_Hf": 0.57}}, "Si_O_Si_bridges": 41, "oxygens_on_one_Si": 15, "O_O_bonds": 0}, "structure_from_the_learned_potentials": {"cell_angstrom": [10.5, 10.5, 29.0], "elements": "Si O Si O Si O Si Si O O O Si O Si O O O Si O O O O Si O Si O O O O Si O O O O O O Si Si Si Si Si O O O O O Si O O O O O O O O O Si O O O Si Si O O O Si O Si O O Si Si O O Hf Hf O O Hf O Hf O O O O Hf Hf O Hf O Hf O O Hf O O O O O Hf O Hf O O O O Hf O O O O Hf O O Hf O O Hf Hf O O Hf O Hf Hf O Hf O O O Hf O O O Hf O O O O O O Hf Hf O Eu O Eu O Eu Eu O O Eu Eu O O O O Eu O Eu O O O", "tags": "01010000111111011111110110011001001011101000011110000010000101001101001012122112212112211222111221112121111122121111221112221212122122122212122211111111111111111111", "positions_angstrom": [[3.743, 9.258, 7.114], [4.954, 4.105, 10.675], [0.996, 9.025, 6.273], [4.364, 1.6, 11.037], [5.669, 6.847, 7.28], [3.729, 0.395, 7.328], [1.188, 6.043, 5.953], [9.689, 3.949, 5.722], [6.185, 1.19, 12.97], [4.941, 9.934, 15.311], [7.815, 6.828, 13.8], [8.634, 0.316, 8.782], [1.318, 7.131, 9.856], [1.169, 3.699, 10.683], [6.398, 7.084, 8.705], [9.502, 0.54, 16.266], [6.722, 3.751, 12.598], [10.096, 9.726, 15.543], [0.128, 4.318, 9.638], [8.36, 9.164, 8.532], [4.316, 4.511, 13.354], [1.358, 5.022, 11.682], [3.985, 4.706, 6.075], [9.013, 0.561, 10.337], [4.573, 1.104, 12.596], [5.349, 4.508, 5.149], [6.988, 3.467, 6.982], [5.874, 6.165, 12.065], [4.109, 10.002, 12.722], [10.188, 5.199, 8.388], [9.614, 4.097, 7.349], [0.483, 2.356, 11.321], [8.946, 6.193, 8.672], [3.477, 3.138, 6.313], [2.66, 7.209, 12.202], [4.702, 2.614, 8.395], [5.409, 4.602, 12.161], [7.301, 2.376, 13.184], [4.17, 2.856, 9.979], [4.295, 1.884, 7.01], [6.33, 7.117, 13.279], [2.595, 9.152, 5.965], [4.532, 5.652, 7.325], [8.241, 4.316, 5.016], [0.747, 9.041, 7.883], [2.575, 3.256, 9.996], [1.341, 6.674, 11.429], [0.213, 7.53, 12.286], [8.081, 7.756, 10.687], [8.18, 1.117, 5.978], [0.695, 7.567, 5.606], [9.844, 1.242, 7.988], [0.072, 10.287, 5.784], [0.232, 5.026, 5.136], [1.669, 9.622, 10.435], [2.716, 5.594, 5.55], [6.854, 4.629, 5.831], [5.634, 1.477, 6.198], [7.288, 1.22, 8.389], [8.669, 2.01, 12.448], [9.772, 1.103, 6.336], [9.808, 1.245, 11.6], [5.046, 8.304, 6.778], [3.22, 8.6, 8.507], [6.234, 8.767, 13.109], [7.975, 7.544, 9.115], [6.85, 6.189, 6.341], [1.719, 8.63, 9.191], [0.929, 5.877, 7.564], [10.278, 2.436, 5.538], [4.695, 8.959, 13.988], [7.044, 1.832, 6.893], [1.07, 9.988, 14.909], [3.067, 3.093, 21.971], [7.473, 3.421, 16.535], [1.818, 6.585, 23.557], [5.922, 4.839, 23.981], [9.272, 6.836, 18.212], [2.982, 10.02, 19.741], [0.672, 4.836, 23.984], [1.819, 3.087, 23.557], [4.313, 8.333, 20.274], [8.317, 3.086, 21.971], [4.253, 1.305, 20.299], [1.904, 9.508, 17.765], [9.73, 8.335, 22.453], [7.069, 3.087, 23.558], [3.084, 8.58, 14.476], [2.829, 2.89, 19.796], [0.674, 8.336, 23.978], [4.481, 8.339, 22.453], [5.596, 10.089, 22.168], [1.805, 1.112, 19.662], [5.145, 4.891, 18.279], [10.28, 8.357, 16.475], [0.674, 1.337, 23.98], [8.316, 6.59, 21.971], [2.439, 1.43, 16.439], [4.197, 6.783, 18.167], [2.825, 10.07, 16.066], [3.115, 4.84, 23.929], [8.206, 6.713, 19.899], [0.344, 6.584, 22.168], [9.202, 4.829, 20.15], [2.504, 4.736, 15.608], [9.548, 8.264, 20.35], [5.733, 8.316, 18.458], [9.532, 1.409, 20.33], [0.347, 3.087, 22.167], [3.065, 10.086, 21.97], [1.75, 8.452, 20.081], [9.731, 4.835, 22.454], [8.775, 4.948, 16.315], [6.757, 8.178, 16.738], [0.309, 8.276, 18.558], [10.293, 10.443, 12.429], [8.366, 1.341, 23.929], [1.818, 10.086, 23.554], [8.276, 10.152, 19.848], [1.361, 6.392, 18.651], [4.129, 2.996, 18.247], [9.732, 1.338, 22.453], [5.923, 1.337, 23.983], [7.067, 6.588, 23.556], [5.613, 1.361, 18.648], [3.116, 8.337, 23.928], [2.954, 6.771, 19.807], [3.115, 1.339, 23.922], [3.885, 4.86, 20.134], [8.363, 4.838, 23.926], [4.481, 4.838, 22.454], [1.266, 3.423, 18.727], [8.366, 8.338, 23.929], [8.315, 10.089, 21.972], [8.301, 2.94, 19.867], [5.595, 3.088, 22.169], [3.066, 6.588, 21.971], [5.924, 8.34, 23.98], [9.104, 2.872, 17.952], [0.342, 10.086, 22.167], [7.009, 1.348, 20.111], [4.483, 1.337, 22.452], [7.069, 10.088, 23.558], [5.595, 6.589, 22.166], [10.413, 4.884, 17.917], [5.72, 4.479, 16.406], [8.433, 7.105, 15.936], [3.7, 1.823, 13.725], [0.399, 1.365, 17.937], [7.106, 10.393, 15.96], [6.548, 6.206, 18.908], [7.617, 2.489, 14.774], [3.77, 3.072, 15.508], [8.834, 8.624, 12.418], [6.667, 3.487, 18.713], [8.794, 9.214, 14.668], [6.138, 1.737, 16.737], [6.96, 10.252, 18.213], [3.113, 6.139, 14.122], [5.064, 7.218, 14.354], [1.806, 9.388, 12.568], [9.826, 10.041, 18.62], [4.424, 10.074, 18.224], [7.052, 8.446, 19.975]]}, "structure_after_r2SCAN": {"cell_angstrom": [10.5, 10.5, 29.0], "elements": "Si O Si O Si O Si Si O O O Si O Si O O O Si O O O O Si O Si O O O O Si O O O O O O Si Si Si Si Si O O O O O Si O O O O O O O O O Si O O O Si Si O O O Si O Si O O Si Si O O Hf Hf O O Hf O Hf O O O O Hf Hf O Hf O Hf O O Hf O O O O O Hf O Hf O O O O Hf O O O O Hf O O Hf O O Hf Hf O O Hf O Hf Hf O Hf O O O Hf O O O Hf O O O O O O Hf Hf O Eu O Eu O Eu Eu O O Eu Eu O O O O Eu O Eu O O O", "tags": "01010000111111011111110110011001001011101000011110000010000101001101001012122112212112211222111221112121111122121111221112221212122122122212122211111111111111111111", "positions_angstrom": [[3.743, 9.258, 7.114], [5.12, 4.215, 10.56], [0.996, 9.025, 6.273], [4.414, 1.775, 11.009], [5.669, 6.847, 7.28], [3.729, 0.395, 7.328], [1.188, 6.043, 5.953], [9.689, 3.949, 5.722], [6.432, 1.432, 12.784], [5.371, 10.162, 14.989], [8.144, 6.981, 13.418], [8.643, 0.295, 8.761], [1.336, 7.202, 9.844], [1.306, 3.854, 10.628], [6.398, 7.084, 8.705], [9.909, 0.78, 15.878], [6.919, 4.011, 12.487], [10.551, 9.978, 15.183], [0.16, 4.396, 9.663], [8.352, 9.157, 8.516], [4.496, 4.67, 13.225], [1.484, 5.144, 11.655], [3.985, 4.706, 6.075], [9.176, 0.436, 10.312], [4.822, 1.216, 12.482], [5.349, 4.508, 5.149], [6.988, 3.467, 6.982], [6.004, 6.336, 11.81], [4.475, 10.097, 12.447], [10.188, 5.199, 8.388], [9.614, 4.097, 7.349], [0.74, 2.432, 11.175], [8.946, 6.193, 8.672], [3.477, 3.138, 6.313], [2.888, 7.334, 12.044], [4.702, 2.614, 8.395], [5.578, 4.787, 12.006], [7.57, 2.619, 12.912], [4.251, 3.001, 9.923], [4.295, 1.884, 7.01], [6.681, 7.31, 12.897], [2.595, 9.152, 5.965], [4.532, 5.652, 7.325], [8.241, 4.316, 5.016], [0.747, 9.041, 7.883], [2.703, 3.498, 9.904], [1.496, 6.788, 11.412], [0.465, 7.689, 12.32], [8.079, 7.711, 10.658], [8.18, 1.117, 5.978], [0.695, 7.567, 5.606], [9.844, 1.242, 7.988], [0.072, 10.287, 5.784], [0.232, 5.026, 5.136], [1.64, 9.742, 10.322], [2.716, 5.594, 5.55], [6.854, 4.629, 5.831], [5.634, 1.477, 6.198], [7.288, 1.22, 8.389], [8.818, 2.298, 11.979], [9.772, 1.103, 6.336], [10.021, 1.385, 11.421], [5.046, 8.304, 6.778], [3.22, 8.6, 8.507], [6.621, 8.978, 12.816], [7.971, 7.522, 9.089], [6.85, 6.189, 6.341], [1.723, 8.669, 9.155], [0.929, 5.877, 7.564], [10.278, 2.436, 5.538], [5.097, 9.12, 13.743], [7.044, 1.832, 6.893], [1.541, 10.343, 14.635], [3.536, 3.368, 21.48], [7.948, 3.718, 16.138], [2.287, 6.86, 23.066], [6.39, 5.115, 23.49], [9.856, 6.992, 17.738], [3.432, 10.3, 19.278], [1.14, 5.111, 23.493], [2.288, 3.363, 23.066], [4.802, 8.634, 19.795], [8.785, 3.362, 21.481], [4.749, 1.593, 19.832], [2.332, 9.842, 17.387], [10.199, 8.61, 21.962], [7.537, 3.363, 23.067], [3.486, 8.798, 14.314], [3.297, 3.177, 19.36], [1.143, 8.611, 23.487], [4.95, 8.615, 21.962], [6.064, 10.364, 21.677], [2.306, 1.409, 19.308], [5.668, 5.199, 17.882], [10.816, 8.584, 16.049], [1.142, 1.613, 23.489], [8.784, 6.866, 21.48], [2.825, 1.771, 16.243], [4.705, 7.061, 17.716], [3.327, 10.459, 15.744], [3.583, 5.116, 23.439], [8.764, 6.938, 19.397], [0.813, 6.859, 21.677], [9.642, 5.098, 19.806], [2.582, 4.985, 15.535], [10.058, 8.479, 19.886], [6.216, 8.602, 18.018], [10.026, 1.69, 19.833], [0.815, 3.363, 21.676], [3.534, 10.362, 21.479], [2.242, 8.71, 19.64], [10.2, 5.111, 21.963], [9.251, 5.14, 15.73], [7.195, 8.468, 16.315], [0.797, 8.509, 18.126], [10.552, 10.734, 12.399], [8.834, 1.616, 23.438], [2.286, 10.361, 23.064], [8.702, 10.429, 19.382], [1.942, 6.711, 18.125], [4.587, 3.327, 17.805], [10.2, 1.613, 21.963], [6.392, 1.613, 23.492], [7.536, 6.864, 23.065], [6.078, 1.667, 18.22], [3.584, 8.613, 23.437], [3.456, 7.065, 19.343], [3.584, 1.615, 23.432], [4.405, 5.157, 19.695], [8.831, 5.114, 23.435], [4.95, 5.114, 21.963], [1.712, 3.74, 18.396], [8.835, 8.614, 23.439], [8.784, 10.364, 21.481], [8.829, 3.256, 19.376], [6.063, 3.363, 21.678], [3.534, 6.863, 21.48], [6.392, 8.616, 23.489], [9.551, 3.159, 17.459], [0.811, 10.362, 21.677], [7.523, 1.661, 19.627], [4.952, 1.613, 21.961], [7.538, 10.363, 23.068], [6.063, 6.865, 21.675], [11.285, 5.144, 16.992], [6.182, 4.803, 16.004], [8.871, 7.329, 15.52], [3.947, 1.746, 13.726], [0.822, 1.611, 17.585], [7.552, 10.722, 15.496], [7.083, 6.504, 18.417], [8.086, 2.63, 14.442], [4.161, 3.345, 15.316], [9.112, 8.912, 12.088], [7.154, 3.791, 18.283], [9.238, 9.416, 14.339], [6.483, 2.078, 16.306], [7.351, 10.548, 17.79], [3.383, 6.446, 14.032], [5.446, 7.431, 14.044], [2.115, 9.615, 12.43], [10.225, 10.227, 18.173], [4.835, 10.392, 17.734], [7.58, 8.7, 19.481]]}, "run_times": ["melt and quench of 2 cells with the learned potential PET-MAD, 64 runs (164 atoms): 2,331 to 5,099 s each on 4 vCPUs (AMD EPYC, Intel Xeon).", "r²SCAN relaxation in VASP, 128 runs (164 atoms): 930 to 4,250 s each on 16 vCPUs (AMD EPYC, Intel Xeon).", "HSE06 single point in VASP, 4 runs (164 atoms): 1,273 to 1,551 s each on 16 vCPUs (AMD EPYC)."]}